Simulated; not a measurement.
{"formula": "Mg3P2", "space_group": "Ia-3", "property": "point defect", "of": {"defect": "Li on Mg's site"}, "method": {"name": "DD-RSH-CAM supercell at one k-point, with the atoms held where r²SCAN left them after a search in PBEsol, and corrected for its size", "program": "VASP 6.6.1, with our DFT code for the band gap and the permittivities, and pydefect 0.10.1 for the correction", "known_error": "Four deep acceptors' levels were 0.4 to 1.2 eV deeper than measured."}, "notes": ["VASP then ran DD-RSH-CAM on four of the defect's structures and on the perfect cell, with the atoms held. Those are the states that were stable in r²SCAN or might become so, and the hybrid hasn't tested any other charge. The valence-band top is the perfect cell's highest level, moved by r²SCAN's step from its k-point to the true top, and the gap of 2.6 eV is DD-RSH-CAM's by our DFT code. DD-RSH-CAM's share of exact exchange falls from 100% at short range to 16% at long range, which is the inverse of the crystal's electronic permittivity, and is half way between at 0.4 Å.", "This Li has no valence electron left to give once the defect's charge is −1, so at +3 the further holes are on the host's atoms. Only the nearest neighbours are listed, so longer bonds may be left out.", "The remaining notes are on the crystal's structure and ground state.", "The gap in r²SCAN is typically 20 to 30% too narrow, by our tests."], "caution": "Some of these results are doubtful; see the notes after them.", "structure": {"cell": {"a": 12.011}, "sites": [["Mg", "48e", 0.1038, 0.1362, 0.6299], ["P", "8a", 0, 0, 0], ["P", "24d", 0.2737, 0, 0.25]], "relaxed_in": "r²SCAN", "starting_structure": "a measured one from the Crystallography Open Database"}, "values": {"host_band_gap_eV": 2.57, "stable_charges": null, "transition_levels": [{"charges": "+3/-1", "above_valence_band_eV": null, "below_conduction_band_eV": null}]}, "ground_state": {"method": "r²SCAN", "program": "our DFT code", "energy_above_hull_meV_per_atom": 0, "magnetic_order": "none"}, "notes_on_the_results": {"notes": ["Charges from +3 to −1 were calculated, in a supercell of 80 atoms whose images lie 12.0 Å apart. There, at one mean-value k-point, away from Γ, VASP relaxed 19 defect structures with PBEsol, and then, with r²SCAN, the best at each charge that the defect held. A relaxation stops, often at its first step in the second functional, once it is predicted to gain under 4 meV more in the first or 8 meV in the second, and that gain is counted. One that runs out of steps may have up to 50 meV left. The size correction (after Kumagai and Oba) uses a static permittivity of 11.0.", "As the Fermi level rises through the gap, the defect's charge seems to go from +3 to −1. (+3/−1) isn't settled: at a charge of +2, no state was found that holds its electron, but with a calculated band mass of 0.35 free-electron masses that would be bound too tightly for a hydrogen-like model. Whatever that state's energy, the charges +3 and +1 cross 0.41 eV above the valence-band top and 2.17 eV below the conduction-band bottom. The charge of −1 may not be stable at all, since the state at a charge of +2 may lie lower.", "Counting from the valence-band top, the study from r²SCAN's energies, in HSE06's gap of 2.2 eV, has (+3/0) unsettled at 0.05 eV; (0/−1) at 0.33 eV. That puts (0/−1) 1.92 eV below HSE06's conduction-band bottom. That study's energy at a charge of 0 isn't plain r²SCAN's, whose self-interaction tends to spread a carrier. The trapped hole's energy is taken from its orbital, as calculated in the same structure without that carrier.", "At a charge of −1, it has 4 P at 2.53 to 2.66 Å, where Mg had 4 P at 2.53 to 2.63 Å. At a charge of +3, it has 4 P at 2.47 to 2.74 Å and 1 Mg at 2.93 Å, where Mg had 4 P at 2.53 to 2.63 Å, and lies 0.3 Å off the site, and one P atom has moved 2.4 Å off its site, and two P have formed a bond of 2.27 Å.", "With self-interaction taken out, the study in r²SCAN traps a hole 0.33 eV from the valence-band top, at a charge of 0. Methods can differ by half an eV or more on such a carrier, even on one structure.", "These further numbers aren't settled. By DD-RSH-CAM's own states, at +3, +1, 0 and −1, (+3/−1) lies 0.36 eV above the valence-band top."]}, "run_times": {"this_property": ["Our DFT code, r²SCAN DFPT permittivity and Born charges with their ground state (40 atoms, 3×3×3 k-mesh, further k-points of its own for the field's response): 58 s on 16 vCPUs (AMD EPYC).", "Our DFT code, RPA@r²SCAN dielectric matrix at one q-point with its ground state (40 atoms, 1 k-point, 3,614 empty bands, 100 eV screening cutoff): 4.2 min on 16 vCPUs (AMD EPYC).", "Our DFT code, DD-RSH-CAM single point (40 atoms, 3×3×3 k-mesh): 1.9 min on 32 vCPUs (AMD EPYC).", "Our DFT code, r²SCAN single point (40 atoms, 3×3×3 k-mesh): 14 s on 4 vCPUs (AMD EPYC).", "Our DFT code, HSE06 single point (40 atoms, 3×3×3 k-mesh): 93 s on 32 vCPUs (AMD EPYC).", "Our DFT code, r²SCAN single point with band energies (40 atoms, 3×3×3 k-mesh, bands at 4 k-points): 8 s on 16 vCPUs (AMD EPYC).", "Our DFT code, r²SCAN DFPT Γ-point phonons, permittivity and Born charges with their ground state (40 atoms, 3×3×3 k-mesh, further k-points of its own for the field's response): 2.4 min on 16 vCPUs (AMD EPYC).", "pydefect, finite-size charge corrections, 30 runs: 2 to 4 s each on 4 vCPUs, summing to 81 s.", "Its runs, timed or not, include those on the perfect crystal, and the semilocal search for the defect's structures."]}}